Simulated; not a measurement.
{"material": "ScB₂ on CdZnTe₂(001)", "family": "metallic compounds on III–V and II–VI semiconductors", "design": {"semiconductor": "CdZnTe2", "face": "(001)", "contact": "ScB2"}, "name": "ScB₂ on CdZnTe₂(001)", "semiconductor": "CdZnTe2", "semiconductor_face": "(001)", "contact": "ScB2", "contact_structure": "relaxed from COD 1510831", "contact_space_group": "P6/mmm", "spin": "none, so any magnetic order is left out", "terminating_element": null, "segregated_element": null, "method": "Periodic cells of alternating semiconductor and contact, each with two interfaces and its own orientation of the contact, which takes the strain. The learned potential PET-MAD chose each cell's endings and arrangement. Our DFT code then relaxed all but the semiconductor's middle in r²SCAN (PAW, 480 eV). A barrier joins r²SCAN's Fermi level to the bulk's HSE06 band edges through the electrostatic potential in that middle, with spin–orbit coupling in the valence edge. It and the interface energy are means of the cell's two interfaces. The interface energy is against the bulk semiconductor and the strained contact, whose strain energy is the learned potential's, at the chemical potentials given, which are in the middle of any range that is left free, and against the pure element for any added atoms. That with no reservoir has each cell at the potentials that favour it least, of those that the two crystals allow with the difference between the two mixed elements held as given. A relaxation has settled once its forces are under 0.12 eV/Å and the next step promises under 0.03 eV, or once they are under 0.35 eV/Å and two steps have gained under 0.03 eV.", "check_against_measurements": {"summary": "This method failed its comparison with measurements on such contacts. Against 47 published barriers of cleanly laid contacts on III–V crystals, nearly all pure metals and two on an antimony-covered face, it was 0.30 eV off (root mean square), and 0.19 eV too low on average. The difference between two contacts on one crystal was 0.22 eV off, which is worse than the 0.17 eV of predicting none, though the difference between two semiconductors under one metal did beat that. These compounds, the ordered alloys and interface energies are unchecked. So these values are this method's, and aren't known to be a real contact's.", "properties": {}}, "notes": ["with one cell, the barrier is that of the arrangement found, and another search could give a different one", "every interface is clean and at 0 K; the search lets the outer 3 to 4 Å of each crystal mix, which for a reactive metal can take up most or all of the contact, as that may be only 11 Å thick", "the search is short and can miss the lowest arrangement, and the barriers have no image lowering or band bending", "the k-mesh is shifted to leave out the zone's centre, so states at a band's very edge aren't sampled; a negative barrier means that the Fermi level lies in the band, and its size is rough", "VASP supplied the band edges' small steps from the k-mesh to the true extrema, and the spin–orbit shift", "the two mixed elements' chemical potentials differ as the energies of formation of CdTe and ZnTe do, or as nearly as the contact allows", "CdZnTe₂ is an ordered crystal, which stands for the alloy with equal parts", "a parent compound's calculated gap is 0.2 to 0.4 eV too narrow, so this crystal's is probably narrower than the real alloy's", "the comparison with measurements above has no II–VI crystal; in a separate one, electron barriers on ZnS, ZnTe and CdTe were nearly 0.4 eV too low"], "caution": "Some of these results are doubtful; see the notes after them.", "electron_barrier_eV": 0.84, "hole_barrier_eV": 0.63, "hse06_band_gap_eV": 1.48, "interface_energy_J_per_m2": 1.05, "interface_energy_with_no_reservoir_J_per_m2": 2.68, "values_are": "means over the cells", "cells_without_a_result": 0, "barrier_standard_error_eV": 0.16, "barrier_standard_error_is": "from the difference between a cell's two interfaces", "chemical_potentials_against_the_elements_eV": {"Cd": -0.56, "Zn": -0.56, "Te": -0.56, "Sc": -1.37, "B": -0.69}, "cells": [{"contact_face": "(0001)", "contact_strains_percent": [0.5, -3.3], "area_angstrom2": 99.8, "formula": "B96Cd20Sc60Te47Zn20", "electron_barrier_eV": 0.84, "hole_barrier_eV": 0.63, "interface_energy_J_per_m2": 1.05, "rough_electron_barriers_at_the_semiconductors_upper_and_lower_faces_from_the_field_in_its_middle_eV": [0.69, 1.0], "depth_of_the_deepest_atom_whose_bonding_differs_from_the_bulks_angstrom": 3.5, "k_mesh": [4, 2, 1], "largest_force_eV_per_angstrom": 0.09, "relaxation_settled": true, "thickest_mixed_layer_angstrom": 0.0, "contact_atoms": 156, "contact_atoms_over_3.6_angstrom_from_the_semiconductors": 132, "structure_from_the_learned_potential": {"lattice_angstrom": [[4.468, 4.468, 0.0], [-13.403, 8.936, 0.0], [-4.962, 0.333, 44.15]], "species": ["B", "B", "B", "B", "B", "B", "B", "B", "B", "B", "B", "B", "B", "B", "B", "B", "B", "B", "B", "B", "B", "B", "B", "B", "Sc", "Sc", "Sc", "Sc", "Sc", "Sc", "Sc", "Sc", "Sc", "Sc", "Sc", "Sc", "Te", "Te", "Te", "Te", "Te", "Te", "Cd", "Cd", "Cd", "Cd", "Cd", "Te", "Te", "Te", "Te", "Te", "Zn", "Zn", "Zn", "Zn", "Zn", "Te", "Te", "Te", "Te", "Te", "Cd", "Cd", "Cd", "Cd", "Cd", "Te", "Te", "Te", "Te", "Te", "Zn", "Zn", "Zn", "Zn", "Zn", "Te", "Te", "Te", "Te", "Te", "Cd", "Cd", "Cd", "Cd", "Cd", "Te", "Te", "Te", "Te", "Te", "Zn", "Zn", "Zn", "Zn", "Zn", "Te", "Te", "Te", "Te", "Te", "Cd", "Cd", "Cd", "Cd", "Cd", "Te", "Te", "Te", "Te", "Te", "Zn", "Zn", "Zn", "Zn", "Zn", "Te", "Te", "Te", "Te", "Te", "Te", "Sc", "Sc", "Sc", "Sc", "Sc", "Sc", "Sc", "Sc", "Sc", "Sc", "Sc", "Sc", "B", "B", "B", "B", "B", "B", "B", "B", "B", "B", "B", "B", "B", "B", "B", "B", "B", "B", "B", "B", "B", "B", "B", "B", "Sc", "Sc", "Sc", "Sc", "Sc", "Sc", "Sc", "Sc", "Sc", "Sc", "Sc", "Sc", "B", "B", "B", "B", "B", "B", "B", "B", "B", "B", "B", "B", "B", "B", "B", "B", "B", "B", "B", "B", "B", "B", "B", "B", "Sc", "Sc", "Sc", "Sc", "Sc", "Sc", "Sc", "Sc", "Sc", "Sc", "Sc", "Sc", "B", "B", "B", "B", "B", "B", "B", "B", "B", "B", "B", "B", "B", "B", "B", "B", "B", "B", "B", "B", "B", "B", "B", "B", "Sc", "Sc", "Sc", "Sc", "Sc", "Sc", "Sc", "Sc", "Sc", "Sc", "Sc", "Sc"], "cartesian_positions_angstrom": [[-5.763, 6.093, -16.654], [-4.506, 4.844, -16.658], [-3.534, 8.326, -16.65], [-2.278, 7.075, -16.65], [-7.504, 5.593, -16.623], [-0.536, 7.576, -16.625], [0.685, 6.354, -16.597], [-8.729, 6.818, -16.589], [-5.274, 7.833, -16.611], [-6.495, 9.051, -16.584], [-2.764, 5.334, -16.606], [-1.537, 4.106, -16.58], [3.181, 3.857, -16.526], [0.182, 4.603, -16.548], [-2.036, 2.385, -16.544], [-8.988, 11.554, -16.524], [-5.994, 10.784, -16.545], [-8.228, 8.55, -16.544], [-11.209, 9.306, -16.521], [-7.24, 12.047, -16.518], [-9.486, 9.8, -16.52], [-0.79, 1.118, -16.513], [1.446, 3.356, -16.51], [0.96, 1.606, -16.489], [-6.247, 4.353, -15.027], [-4.026, 6.584, -15.025], [-7.73, 10.279, -14.9], [1.858, 5.165, -14.873], [-0.304, 2.864, -14.842], [-9.925, 8.01, -14.832], [-6.974, 7.261, -14.826], [-1.074, 5.907, -14.829], [-3.313, 3.666, -14.822], [-4.717, 9.533, -14.812], [-10.673, 11.081, -14.743], [-12.956, 8.786, -14.731], [-5.059, 5.382, -12.712], [-2.982, 7.782, -12.709], [-1.4, 4.087, -12.579], [-6.565, 9.058, -12.565], [-10.999, 9.236, -12.499], [2.845, 4.263, -12.482], [0.705, 6.517, -12.249], [-8.271, 11.34, -12.083], [-8.625, 6.732, -12.152], [2.149, 2.28, -10.228], [-2.376, 6.706, -9.926], [0.247, 6.701, -9.39], [-9.131, 6.676, -9.404], [-8.697, 11.19, -9.275], [-0.372, 2.222, -9.334], [-4.934, 6.732, -9.225], [-8.886, 8.82, -7.916], [-4.467, 4.558, -7.813], [-4.478, 8.981, -7.879], [0.022, 0.086, -7.827], [0.018, 4.378, -7.85], [-11.169, 8.936, -6.376], [-2.234, 8.936, -6.376], [-6.702, 8.936, -6.376], [2.234, 4.468, -6.376], [-2.234, 4.468, -6.376], [-6.702, 11.169, -4.653], [-2.234, 6.702, -4.653], [-6.702, 6.702, -4.653], [-11.169, 11.169, -4.653], [-2.234, 2.234, -4.653], [-8.936, 6.702, -2.929], [0.0, 6.702, -2.929], [-4.468, 6.702, -2.929], [-8.936, 11.169, -2.929], [0.0, 2.234, -2.929], [-8.936, 8.936, -1.464], [-4.468, 4.468, -1.464], [-4.468, 8.936, -1.464], [0.0, 0.0, -1.464], [0.0, 4.468, -1.464], [-11.169, 8.936, 0.0], [-2.234, 8.936, 0.0], [-6.702, 8.936, 0.0], [2.234, 4.468, 0.0], [-2.234, 4.468, 0.0], [-6.702, 11.169, 1.724], [-2.234, 6.702, 1.724], [-6.702, 6.702, 1.724], [-11.169, 11.169, 1.724], [-2.234, 2.234, 1.724], [-8.936, 6.702, 3.447], [0.0, 6.702, 3.447], [-4.468, 6.702, 3.447], [-8.936, 11.169, 3.447], [0.0, 2.234, 3.447], [-8.936, 8.936, 4.912], [-4.468, 4.468, 4.912], [-4.468, 8.936, 4.912], [0.0, 0.0, 4.912], [0.0, 4.468, 4.912], [-11.169, 8.936, 6.376], [-2.234, 8.936, 6.376], [-6.702, 8.936, 6.376], [2.234, 4.468, 6.376], [-2.234, 4.468, 6.376], [-6.734, 11.192, 8.094], [-2.331, 6.711, 8.099], [-6.636, 6.712, 8.092], [-11.218, 11.19, 8.149], [-2.045, 2.243, 8.063], [-8.915, 6.324, 9.623], [0.027, 6.575, 9.638], [0.018, 2.03, 9.894], [-4.461, 6.611, 10.022], [-8.94, 11.168, 10.034], [-8.86, 8.68, 10.443], [-0.002, 4.342, 10.982], [-4.346, 4.219, 11.088], [-4.369, 6.934, 12.751], [-9.12, 11.626, 12.765], [-2.101, 4.272, 12.764], [-1.968, 8.775, 12.835], [1.847, 4.892, 12.867], [-11.585, 9.456, 12.894], [-7.876, 8.035, 12.995], [-5.642, 10.261, 13.008], [-6.027, 6.215, 15.096], [-9.687, 9.859, 15.11], [-2.293, 2.418, 15.074], [-7.458, 12.074, 15.123], [-0.074, 4.666, 15.081], [-3.819, 8.442, 15.125], [-3.082, 5.495, 15.133], [2.993, 3.867, 15.164], [0.705, 1.711, 15.165], [-0.792, 7.66, 15.17], [-6.747, 9.149, 15.319], [-8.99, 6.908, 15.321], [-3.518, 3.687, 16.817], [0.456, 6.399, 16.815], [-0.559, 2.944, 16.819], [-1.297, 5.913, 16.821], [-4.775, 4.935, 16.834], [-1.045, 1.195, 16.828], [-2.537, 7.174, 16.839], [-10.962, 11.112, 16.846], [1.193, 3.44, 16.833], [-13.183, 8.888, 16.849], [-1.798, 4.182, 16.833], [1.69, 5.163, 16.844], [-6.501, 4.434, 16.863], [-10.236, 8.165, 16.897], [-11.462, 9.39, 16.884], [-7.726, 5.66, 16.898], [-7.997, 10.39, 16.913], [-4.277, 6.672, 16.884], [-9.22, 11.613, 16.898], [-5.5, 7.896, 16.911], [-7.237, 7.397, 16.933], [-8.495, 8.653, 16.941], [-5.002, 9.636, 16.946], [-6.256, 10.888, 16.95], [2.926, 3.938, 18.657], [-7.502, 12.136, 18.692], [0.69, 1.707, 18.655], [-9.737, 9.9, 18.69], [-6.749, 9.146, 18.709], [-3.759, 8.394, 18.686], [-0.787, 7.654, 18.648], [-8.981, 6.915, 18.706], [-5.994, 6.159, 18.684], [-3.023, 5.421, 18.65], [-0.051, 4.68, 18.645], [-2.283, 2.446, 18.642], [-13.208, 8.904, 20.442], [-10.226, 8.157, 20.453], [-10.974, 11.138, 20.442], [-7.993, 10.391, 20.453], [-5.005, 9.639, 20.454], [-6.491, 4.422, 20.443], [-3.516, 3.68, 20.43], [-7.239, 7.405, 20.455], [-4.257, 6.656, 20.444], [-1.283, 5.914, 20.43], [1.69, 5.175, 20.43], [-0.545, 2.942, 20.429], [-1.044, 1.207, 20.434], [-11.471, 9.401, 20.448], [1.19, 3.441, 20.434], [-9.237, 11.635, 20.448], [-6.253, 10.886, 20.456], [-7.734, 5.666, 20.452], [-4.754, 4.92, 20.439], [-8.487, 8.652, 20.457], [-5.5, 7.9, 20.452], [-2.52, 7.154, 20.439], [0.452, 6.414, 20.428], [-1.782, 4.18, 20.429], [2.922, 3.946, 22.229], [-7.502, 12.136, 22.226], [0.688, 1.712, 22.23], [-9.736, 9.903, 22.227], [-6.747, 9.149, 22.224], [-3.759, 8.395, 22.225], [-0.782, 7.651, 22.228], [-8.982, 6.915, 22.224], [-5.993, 6.161, 22.225], [-3.016, 5.417, 22.228], [-0.047, 4.682, 22.23], [-2.281, 2.448, 22.23], [-13.208, 8.905, 24.01], [-10.227, 8.159, 23.992], [-10.974, 11.139, 24.01], [-7.993, 10.393, 23.993], [-5.005, 9.641, 23.988], [-6.489, 4.424, 24.002], [-3.514, 3.682, 24.022], [-7.239, 7.407, 23.988], [-4.256, 6.658, 24.003], [-1.281, 5.916, 24.022], [1.691, 5.177, 24.025], [-0.544, 2.944, 24.025], [-1.043, 1.209, 24.022], [-11.471, 9.403, 24.003], [1.191, 3.443, 24.022], [-9.237, 11.636, 24.004], [-6.253, 10.888, 23.989], [-7.733, 5.668, 23.992], [-4.753, 4.921, 24.01], [-8.488, 8.654, 23.989], [-5.5, 7.902, 23.993], [-2.518, 7.155, 24.01], [0.454, 6.415, 24.026], [-1.78, 4.182, 24.026], [2.926, 3.943, 25.806], [-7.504, 12.138, 25.763], [0.692, 1.71, 25.805], [-9.738, 9.903, 25.763], [-6.749, 9.152, 25.738], [-3.757, 8.399, 25.762], [-0.782, 7.656, 25.808], [-8.981, 6.918, 25.74], [-5.994, 6.164, 25.762], [-3.018, 5.424, 25.807], [-0.045, 4.684, 25.823], [-2.281, 2.449, 25.823]]}, "structure_relaxed_in_r2scan": {"lattice_angstrom": [[4.468, 4.468, 0.0], [-13.403, 8.936, 0.0], [-4.997, 0.295, 44.118]], "species": ["B", "B", "B", "B", "B", "B", "B", "B", "B", "B", "B", "B", "B", "B", "B", "B", "B", "B", "B", "B", "B", "B", "B", "B", "Sc", "Sc", "Sc", "Sc", "Sc", "Sc", "Sc", "Sc", "Sc", "Sc", "Sc", "Sc", "Te", "Te", "Te", "Te", "Te", "Te", "Cd", "Cd", "Cd", "Cd", "Cd", "Te", "Te", "Te", "Te", "Te", "Zn", "Zn", "Zn", "Zn", "Zn", "Te", "Te", "Te", "Te", "Te", "Cd", "Cd", "Cd", "Cd", "Cd", "Te", "Te", "Te", "Te", "Te", "Zn", "Zn", "Zn", "Zn", "Zn", "Te", "Te", "Te", "Te", "Te", "Cd", "Cd", "Cd", "Cd", "Cd", "Te", "Te", "Te", "Te", "Te", "Zn", "Zn", "Zn", "Zn", "Zn", "Te", "Te", "Te", "Te", "Te", "Cd", "Cd", "Cd", "Cd", "Cd", "Te", "Te", "Te", "Te", "Te", "Zn", "Zn", "Zn", "Zn", "Zn", "Te", "Te", "Te", "Te", "Te", "Te", "Sc", "Sc", "Sc", "Sc", "Sc", "Sc", "Sc", "Sc", "Sc", "Sc", "Sc", "Sc", "B", "B", "B", "B", "B", "B", "B", "B", "B", "B", "B", "B", "B", "B", "B", "B", "B", "B", "B", "B", "B", "B", "B", "B", "Sc", "Sc", "Sc", "Sc", "Sc", "Sc", "Sc", "Sc", "Sc", "Sc", "Sc", "Sc", "B", "B", "B", "B", "B", "B", "B", "B", "B", "B", "B", "B", "B", "B", "B", "B", "B", "B", "B", "B", "B", "B", "B", "B", "Sc", "Sc", "Sc", "Sc", "Sc", "Sc", "Sc", "Sc", "Sc", "Sc", "Sc", "Sc", "B", "B", "B", "B", "B", "B", "B", "B", "B", "B", "B", "B", "B", "B", "B", "B", "B", "B", "B", "B", "B", "B", "B", "B", "Sc", "Sc", "Sc", "Sc", "Sc", "Sc", "Sc", "Sc", "Sc", "Sc", "Sc", "Sc"], "cartesian_positions_angstrom": [[-5.725, 6.109, -16.602], [-4.48, 4.868, -16.625], [-3.498, 8.345, -16.618], [-2.253, 7.104, -16.599], [-7.471, 5.61, -16.587], [-0.506, 7.602, -16.595], [0.718, 6.37, -16.595], [-8.7, 6.842, -16.584], [-5.236, 7.85, -16.573], [-6.466, 9.077, -16.585], [-2.742, 5.362, -16.582], [-1.507, 4.128, -16.584], [3.206, 3.875, -16.554], [0.221, 4.621, -16.566], [-2.001, 2.391, -16.568], [-8.962, 11.576, -16.534], [-5.972, 10.818, -16.563], [-8.205, 8.581, -16.561], [-11.186, 9.332, -16.548], [-7.213, 12.072, -16.538], [-9.457, 9.828, -16.536], [-0.764, 1.136, -16.543], [1.473, 3.375, -16.542], [0.986, 1.627, -16.526], [-6.218, 4.374, -14.976], [-3.994, 6.608, -14.951], [-7.694, 10.31, -14.927], [1.91, 5.151, -14.924], [-0.274, 2.876, -14.898], [-9.906, 8.06, -14.886], [-6.973, 7.315, -14.873], [-1.009, 5.891, -14.876], [-3.232, 3.653, -14.873], [-4.73, 9.57, -14.857], [-10.674, 11.091, -14.822], [-12.94, 8.821, -14.815], [-4.685, 5.034, -12.7], [-3.267, 8.159, -12.676], [-1.193, 4.14, -12.583], [-6.66, 9.087, -12.551], [-11.056, 9.264, -12.55], [2.928, 4.204, -12.54], [0.813, 6.522, -12.314], [-8.3, 11.324, -12.011], [-8.74, 6.781, -12.258], [2.152, 2.22, -10.16], [-2.374, 6.723, -10.097], [0.235, 6.699, -9.415], [-9.119, 6.665, -9.44], [-8.701, 11.179, -9.214], [-0.384, 2.225, -9.326], [-4.912, 6.7, -9.263], [-8.887, 8.766, -7.906], [-4.464, 4.558, -7.821], [-4.48, 8.951, -7.91], [0.015, 0.114, -7.803], [0.008, 4.404, -7.864], [-11.169, 8.936, -6.376], [-2.234, 8.936, -6.376], [-6.702, 8.936, -6.376], [2.234, 4.468, -6.376], [-2.234, 4.468, -6.376], [-6.702, 11.169, -4.653], [-2.234, 6.702, -4.653], [-6.702, 6.702, -4.653], [-11.169, 11.169, -4.653], [-2.234, 2.234, -4.653], [-8.936, 6.702, -2.929], [0.0, 6.702, -2.929], [-4.468, 6.702, -2.929], [-8.936, 11.169, -2.929], [0.0, 2.234, -2.929], [-8.936, 8.936, -1.464], [-4.468, 4.468, -1.464], [-4.468, 8.936, -1.464], [0.0, 0.0, -1.464], [0.0, 4.468, -1.464], [-11.169, 8.936, 0.0], [-2.234, 8.936, 0.0], [-6.702, 8.936, 0.0], [2.234, 4.468, 0.0], [-2.234, 4.468, 0.0], [-6.702, 11.169, 1.724], [-2.234, 6.702, 1.724], [-6.702, 6.702, 1.724], [-11.169, 11.169, 1.724], [-2.234, 2.234, 1.724], [-8.936, 6.702, 3.447], [0.0, 6.702, 3.447], [-4.468, 6.702, 3.447], [-8.936, 11.169, 3.447], [0.0, 2.234, 3.447], [-8.936, 8.936, 4.912], [-4.468, 4.468, 4.912], [-4.468, 8.936, 4.912], [0.0, 0.0, 4.912], [0.0, 4.468, 4.912], [-11.169, 8.936, 6.376], [-2.234, 8.936, 6.376], [-6.702, 8.936, 6.376], [2.234, 4.468, 6.376], [-2.234, 4.468, 6.376], [-6.748, 11.192, 8.094], [-2.316, 6.711, 8.103], [-6.636, 6.708, 8.11], [-11.235, 11.189, 8.137], [-2.032, 2.245, 8.052], [-8.931, 6.388, 9.65], [0.057, 6.567, 9.637], [0.015, 2.027, 9.893], [-4.407, 6.619, 10.04], [-8.988, 11.249, 10.001], [-8.927, 8.761, 10.428], [0.039, 4.336, 10.985], [-4.252, 4.219, 11.074], [-4.249, 6.945, 12.802], [-9.28, 11.61, 12.802], [-2.002, 4.283, 12.82], [-1.778, 8.867, 12.859], [1.838, 4.941, 12.904], [-11.769, 9.397, 12.897], [-8.276, 8.455, 13.056], [-5.205, 9.78, 13.033], [-6.001, 6.187, 15.158], [-9.742, 9.864, 15.15], [-2.294, 2.414, 15.131], [-7.501, 12.083, 15.166], [-0.06, 4.657, 15.143], [-3.774, 8.406, 15.174], [-3.077, 5.451, 15.178], [2.974, 3.877, 15.211], [0.702, 1.696, 15.206], [-0.798, 7.634, 15.204], [-6.75, 9.133, 15.299], [-8.994, 6.884, 15.268], [-3.522, 3.672, 16.832], [0.453, 6.388, 16.825], [-0.561, 2.935, 16.825], [-1.3, 5.896, 16.838], [-4.773, 4.917, 16.848], [-1.05, 1.187, 16.84], [-2.532, 7.15, 16.859], [-10.975, 11.111, 16.864], [1.19, 3.43, 16.851], [-13.199, 8.88, 16.861], [-1.798, 4.17, 16.852], [1.687, 5.155, 16.863], [-6.504, 4.421, 16.873], [-10.238, 8.146, 16.878], [-11.468, 9.375, 16.886], [-7.736, 5.65, 16.878], [-8.006, 10.372, 16.895], [-4.276, 6.658, 16.885], [-9.228, 11.602, 16.894], [-5.503, 7.888, 16.893], [-7.25, 7.391, 16.903], [-8.498, 8.637, 16.924], [-5.01, 9.624, 16.935], [-6.259, 10.87, 16.907], [2.925, 3.922, 18.664], [-7.5, 12.112, 18.686], [0.685, 1.692, 18.657], [-9.74, 9.879, 18.691], [-6.753, 9.132, 18.696], [-3.766, 8.383, 18.689], [-0.788, 7.637, 18.65], [-8.987, 6.899, 18.691], [-6.005, 6.152, 18.683], [-3.03, 5.405, 18.657], [-0.053, 4.664, 18.659], [-2.288, 2.43, 18.658], [-13.211, 8.891, 20.437], [-10.232, 8.143, 20.439], [-10.98, 11.123, 20.432], [-7.997, 10.376, 20.439], [-5.016, 9.629, 20.45], [-6.5, 4.414, 20.432], [-3.527, 3.672, 20.423], [-7.249, 7.396, 20.441], [-4.268, 6.647, 20.434], [-1.292, 5.905, 20.428], [1.682, 5.163, 20.432], [-0.551, 2.93, 20.422], [-1.045, 1.19, 20.424], [-11.474, 9.383, 20.436], [1.188, 3.424, 20.431], [-9.237, 11.617, 20.436], [-6.256, 10.869, 20.442], [-7.741, 5.654, 20.437], [-4.762, 4.906, 20.434], [-8.49, 8.636, 20.451], [-5.508, 7.888, 20.438], [-2.525, 7.141, 20.429], [0.446, 6.399, 20.421], [-1.786, 4.167, 20.43], [2.924, 3.923, 22.209], [-7.502, 12.116, 22.211], [0.686, 1.692, 22.209], [-9.738, 9.885, 22.21], [-6.753, 9.133, 22.209], [-3.767, 8.382, 22.207], [-0.789, 7.638, 22.208], [-8.987, 6.899, 22.21], [-6.003, 6.15, 22.207], [-3.026, 5.407, 22.209], [-0.052, 4.664, 22.209], [-2.286, 2.43, 22.209], [-13.211, 8.891, 23.984], [-10.231, 8.143, 23.982], [-10.98, 11.124, 23.988], [-7.997, 10.377, 23.981], [-5.015, 9.631, 23.968], [-6.5, 4.415, 23.983], [-3.526, 3.673, 23.994], [-7.248, 7.398, 23.976], [-4.269, 6.649, 23.982], [-1.291, 5.906, 23.991], [1.684, 5.162, 23.99], [-0.549, 2.931, 23.998], [-1.044, 1.189, 23.993], [-11.473, 9.384, 23.984], [1.19, 3.424, 23.99], [-9.238, 11.618, 23.985], [-6.256, 10.87, 23.977], [-7.742, 5.655, 23.979], [-4.762, 4.908, 23.983], [-8.489, 8.636, 23.97], [-5.508, 7.89, 23.979], [-2.526, 7.143, 23.986], [0.448, 6.4, 23.998], [-1.786, 4.168, 23.99], [2.926, 3.924, 25.762], [-7.5, 12.111, 25.735], [0.685, 1.691, 25.768], [-9.737, 9.881, 25.73], [-6.753, 9.135, 25.724], [-3.767, 8.387, 25.728], [-0.787, 7.637, 25.761], [-8.984, 6.9, 25.729], [-6.006, 6.155, 25.734], [-3.029, 5.408, 25.755], [-0.051, 4.665, 25.76], [-2.284, 2.43, 25.757]]}}], "notes_on_the_results": {"notes": ["in cell 1 the two interfaces together are rich in the semiconductor's anions, as the search could choose among a face's endings and add atoms; a real contact with fewer to draw on could have another barrier", "the search could add or remove atoms at the chemical potentials given, as if from a reservoir, and the interface energy includes what that gained; had the two crystals been their only source, with pure elements left over or the alloy's proportions shifted, the same cells would give 2.68 J/m², or less if those elements reacted in turn", "along (001) this ordered alloy is a stack of pure planes, and the search tried only three of each face's four endings, so which parent compound's layer meets the contact, and a surplus of up to a plane, may come from that limit or from only a slight preference"]}, "run_times": ["structure search with the learned potential PET-MAD, 3 runs (89 to 243 atoms): 499 to 1,278 s each on 16 vCPUs (AMD EPYC).", "r²SCAN relaxation in our DFT code (243 atoms): 561 s on 60 vCPUs (Intel Xeon).", "r²SCAN single point in our DFT code (243 atoms): 428 s on 60 vCPUs (AMD EPYC)."]}